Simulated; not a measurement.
{"formula": "Sc2Al", "space_group": "P6_3/mmc", "property": "a calculation that gave no result", "of": {"calculation": "magnetocrystalline anisotropy", "settings": {"functional": "r2SCAN", "self-consistent": false}}, "method": {"name": "magnetocrystalline anisotropy, for the crystal as relaxed in r²SCAN", "program": "dft"}, "caution": "The crystal's structure or ground state is in some doubt; see the notes after the results.", "structure": {"cell": {"a": 4.891, "c": 6.163}, "sites": [["Sc", "2a", 0, 0, 0], ["Sc", "2c", "1/3", "2/3", 0.25], ["Al", "2d", "1/3", "2/3", 0.75]], "relaxed_in": "r²SCAN", "starting_structure": "a calculated one from the Open Quantum Materials Database"}, "ground_state": {"method": "r²SCAN", "program": "dft", "energy_above_hull_meV_per_atom": 0, "magnetic_order": "ferromagnetic", "kind_of_order_is_decided_in_this_method": false}, "notes_on_the_results": {"notes": ["The anisotropy is not settled, since the spins' response to spin–orbit coupling could not be solved.", "The remaining notes are on the crystal's structure and ground state.", "The crystal's relaxation began in space group Pnma with 12 atoms in the primitive cell, and ended within 0.03 Å of the higher symmetry of space group P6_3/mmc.", "The magnetic order is undecided, since the lowest states are too close to rank with confidence. DFT often gives a metal weak moments that the real one lacks, so this one's may not be real."]}, "run_times": {"this_calculation": ["r²SCAN single point with force-theorem magnetic anisotropy, stopped by an error (12 atoms, 192 k-points, spin-polarised): 82 s on 16 vCPUs (Intel Xeon)."]}}